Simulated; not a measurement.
{"formula": "BaSrNiZn", "space_group": "R3m", "property": "optical response and colour of a metal", "method": {"name": "r²SCAN+rVV10", "program": "dft", "known_error": "In our tests on 21 metals, its reflectance near 633 nm missed the measured one by 4 percentage points in the median, but by 19 to 28 in copper, TiN and AuAl₂, and in an earlier test by 38 in VN."}, "notes": ["The spectrum is that of independent particles, without local fields or spin–orbit coupling. The free electrons' damping isn't calculated, but taken as 0.1 eV. The transitions between bands are smeared by 0.1 eV, and their lifetimes, which would smooth peaks and dips, are left out.", "A reflectance is a flat surface's at normal incidence, and the colour is that of its mirror reflection in daylight. They and ε are means over polarisations. The film is free-standing and has that mean ε, and the sunlight is AM1.5G. The sphere is far smaller than the wavelength, and a value for a range is a mean over photon energy. The dip is the lowest clear local minimum from 390 to 750 nm, and its place is only rough.", "Local fields would change ε most for light polarised perpendicular to its layers.", "The lowest plasmon is taken as the first energy at which ε₁ rises through zero with an ε₂ under 2, or under 5 if that zero is sharp. The strongest peak of energy loss can lie far higher."], "structure": {"cell": {"a": 4.295, "c": 24.539}, "sites": [["Ba", "3a", 0, 0, 0], ["Sr", "3a", 0, 0, 0.17], ["Ni", "3a", 0, 0, 0.4205], ["Zn", "3a", 0, 0, 0.7554]], "relaxed_in": "r²SCAN+rVV10", "starting_structure": "a calculated one from the Alexandria database"}, "values": {"unscreened_plasma_energy_of_free_electrons_eV": 2.65, "polarisation_of_plasmon_and_onset": "none, as they are those of the mean ε", "lowest_plasmon_eV": 4.8, "interband_onset_eV": null, "width_of_clear_window_above_plasmon_eV": 0.0, "reflectance_percent": {"450 nm": 52, "550 nm": 57, "633 nm": 60, "650 nm": 60}, "permittivity_at_633_nm": {"ε1": -7.8, "ε2": 12}, "dip_in_reflectance": {"wavelength_nm": 460, "reflectance_percent": 51}, "interband_ε2": {"0.5 eV": 81, "0.75 eV": 36, "1 eV": 21, "1.25 eV": 22, "1.5 eV": 20, "2 eV": 12, "3 eV": 5.2, "5 eV": 1.9}, "plasmonic_quality_−ε1/ε2_at_633_nm": 0.63, "colour_CIELAB": {"L*": 80, "a*": 3, "b*": 4, "C*": 5}, "sunlight_absorbed_by_an_opaque_piece_percent": 39, "daylight_through_a_10_nm_film_percent": 42, "width_of_hyperbolic_range_eV": 0.0, "absorption_of_a_small_sphere_in_water_um2_per_um3": {"400 to 700 nm": 32, "700 to 1350 nm": 7.7}, "mean_interband_ε2_from_800_to_2500_nm": 31}, "ground_state": {"method": "r²SCAN+rVV10", "program": "dft", "energy_above_hull_meV_per_atom": 35, "magnetic_order": "none"}, "notes_on_the_results": {"notes": ["The free electrons' plasma energy is 2.65 eV (2.7 across c and 2.6 along c). With the transitions between bands, the lowest plasmon lies at 4.80 eV, where the mean ε₁ rises through zero and ε₂, with the free electrons' part, is 1.6. By axis, the lowest plasmons are: 5.85 eV across c and 3.87 eV (a zero at 0.34 eV is too damped) along c.", "Up to 8 eV, the mean ε₂ of the transitions between bands has a local peak of 2.6 at 5.2 eV. It is already over 1 at 0.3 eV, the lowest energy that is looked at, so no onset is given. It is over 1 at the plasmon, so no clear window, in which it would stay under 1, opens there.", "At 633 nm, by axis, ε is −10 + 14i across c and −3.1 + 8.4i along c. Depending on the polarisation, it reflects 65% across c and 49% along c, a contrast of 17 points by the unrounded values.", "Between 0.5 and 5 eV, a small sphere of it in water absorbs with its most prominent peak at 3.91 eV, where its cross-section for each volume is 205 μm² per μm³ and ε is −3.4 + 1.5i for the polarisation that absorbs most. The sphere's plasmon needs ε₁ near −3.5 and a small ε₂.", "From 4.51 eV to 5.84 eV, ε₁ is negative for one polarisation and positive for another, and that is the widest of several such stretches. But to count as hyperbolic it has to be larger in size than ε₂ in both, and no such range is 0.05 eV wide. Within that stretch it comes nearest at 4.73 eV, where ε is −0.66 + 1.4i across c and 0.86 + 1.8i along c."]}, "run_times": {"this_property": ["r²SCAN+rVV10 single point with independent-particle optics (4 atoms, 500 k-points, 77 bands, k·p interpolation between the k-points): 51 s on 4 vCPUs (AMD EPYC)."]}}